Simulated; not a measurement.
{"formula": "HgAlSe", "space_group": "P-6m2", "property": "relaxed structure and formation energy", "method": {"name": "r²SCAN+rVV10", "program": "dft", "known_error": "On layered crystals in our tests, it missed measured formation enthalpies by 0.08 eV per atom and volumes by 1.9% on average. Its competing phases and elements may have used any of our builds. Put on one zero, their energies agreed within 0.13 meV per atom in nine of ten, but about one magnetic run in fifty ended in another state."}, "notes": ["A learned potential took the relaxation's first steps, and DFT finished it. No distortion of lower symmetry was looked for, except any that an order of spins or orbitals brings, so the crystal may be unstable against one.", "The values with spin–orbit coupling rest on a further run, with no atom moved. All the others leave it out.", "The hull is built from a list of measured and predicted phases of these elements, in the same method. Most of those were relaxed by a learned potential and then loosely by DFT, which in a few left the potential's cell as it was.", "A label such as Hg1 counts that element's sites, in the structure's order.", "The formation energy is relative to solid Hg, fcc Al and trigonal Se.", "Our list of phases has no other structure of this formula, so none was compared.", "Its two gaps alone don't show whether spin–orbit coupling has inverted the bands."], "caution": "Some of these results are doubtful; see the notes after them.", "values": {"formation_energy_eV_per_atom": -0.457, "energy_above_hull_meV_per_atom": 96, "cohesive_energy_eV_per_atom": 2.85, "band_gap_eV": 0.0, "states_at_fermi_level_per_eV_per_atom": 0.05, "unenhanced_sommerfeld_coefficient_mJ_per_K2_per_mol_of_atoms": 0.11, "density_g_per_cm3": 6.3, "volume_Å3_per_atom": 26.95, "magnetic_order": "none", "formation_energy_with_spin_orbit_eV_per_atom": -0.457, "band_gap_with_spin_orbit_eV": 0.06, "dimensions_of_bonding": 2, "is_polar": false, "nearest_neighbours_Å": {"Al–Se": 2.44, "Hg–Al": 2.6, "Hg–Hg": 3.69}, "neighbours": {"Hg1": "2 Al at 2.60 Å (180° apart)", "Hg2": "6 Hg at 3.69 Å", "Al": "3 Se at 2.44 Å and 1 Hg at 2.60 Å [AlSe₃, with angles of 98°]", "Se": "3 Al at 2.44 Å [SeAl₃ trigonal pyramid]"}, "shortest_distances_of_other_pairs_Å": {"Al–Al": 3.69}, "lowest_mixture_of_other_formulas": [{"formula": "Al2Se3", "space_group": "Pnma", "share_of_atoms": 0.556, "formation_energy_eV_per_atom": -0.996, "structure_is_by_analogy": true}, {"formula": "Hg", "share_of_atoms": 0.333}, {"formula": "Al", "share_of_atoms": 0.111}], "energy_above_that_mixture_meV_per_atom": 96}, "structure": {"cell": {"a": 3.689, "c": 13.719}, "sites": [["Hg", "1a", 0, 0, 0], ["Hg", "1b", 0, 0, 0.5], ["Al", "2g", 0, 0, 0.1898], ["Se", "2h", "1/3", "2/3", 0.276]], "relaxed_in": "r²SCAN+rVV10", "before_relaxation": {"source": "a calculated one from the Alexandria database", "space_group": "P-6m2", "cell": {"a": 3.755, "c": 14.527}, "sites": [["Hg", "1a", 0, 0, 0], ["Hg", "1b", 0, 0, 0.5], ["Al", "2g", 0, 0, 0.1814], ["Se", "2h", "1/3", "2/3", 0.2629]]}}, "notes_on_the_results": {"notes": ["The states at the Fermi level are averaged over about 0.1 eV. Its bands overlap so little that this average may be what gives it most of them, so they and the Sommerfeld coefficient are only rough.", "Through its 3 Se, Al shares corners with 6 Al (Al–Se–Al 98°). That count leaves out Hg.", "The strongest bonds, judged by their lengths, form layers and single Hg atoms, and the shortest contact between those is Hg–Hg at 3.69 Å. That joins two of one kind of part, and not parts of different kinds.", "The Al₂Se₃ in the mixture lies 5 meV per atom below a measured form, which is in space group Cc (COD 2310488).", "No lower state came from starting with parallel spins.", "It has no gap, as the valence and conduction bands overlap, by at least 0.03 eV.", "Its bands, in r²SCAN+rVV10, touch or overlap only slightly, and that functional can close a real gap."]}, "run_times": {"relaxation_and_ground_state": ["The learned potential PET-MAD, first guess at the structure, which DFT may not use (6 atoms): 13 s on 4 vCPUs (AMD EPYC).", "r²SCAN+rVV10 single point, 5 runs (6 atoms): from 11 s (72 k-points, spin-polarised) to 25 s (300 k-points, spin-polarised, light settings) on 4 vCPUs (Intel Xeon), summing to 89 s.", "r²SCAN+rVV10 relaxation, 2 runs (6 atoms): 18 s (128 k-points, 7 steps) and 20 s (300 k-points, 6 steps) on 4 vCPUs (Intel Xeon).", "r²SCAN+rVV10 relaxation (6 atoms, 784 k-points, 5 steps): 24 s on 16 vCPUs (Intel Xeon).", "r²SCAN+rVV10 single point with band energies, 2 runs (6 atoms, 363 k-points): 12 s (bands at 14 k-points) and 50 s (bands at 126 k-points) on 4 vCPUs (Intel Xeon).", "r²SCAN+rVV10 single point with band energies (6 atoms, 363 k-points, bands at 410 k-points): 27 s on 16 vCPUs (Intel Xeon).", "r²SCAN+rVV10 single point with density of states (6 atoms, 192 k-points, 1,536-point k-mesh for the density of states): 52 s on 4 vCPUs (Intel Xeon).", "r²SCAN+rVV10+SOC single point with density of states (6 atoms, 192 k-points, 1,536-point k-mesh for the density of states): 50 s on 16 vCPUs (Intel Xeon).", "r²SCAN+rVV10+SOC single point with band energies, 2 runs (6 atoms, 192 k-points): 4 s (with a search for the band edges over many further k-points) and 15 s (bands at 9 k-points) on 16 vCPUs.", "Together these used 49 vCPU-minutes."]}}